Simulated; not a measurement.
{"formula": "Zn3Cr4PaO12", "space_group": "Im-3", "property": "magnetic ground state among collinear orders", "method": {"name": "r²SCAN+U (U = 1 eV on Cr)", "program": "dft", "known_error": "On oxides and halides with a U in our tests, it told rightly whether a magnet has a net moment or is an antiferromagnet in 158 of 184, missed measured ordered moments by 0.3 μB on average, and gave an order to 10 of 11 that really have none."}, "notes": ["The moments are spins alone, and a site's is that within a sphere whose radius is about 0.4 of its atom's shortest bond.", "The values with spin–orbit coupling rest on a further run, with no atom moved and the spins started along c. All the others leave it out.", "Few compounds of Pa have been made, so a missing competing phase is likelier than usual."], "caution": "Some of these results are doubtful; see the notes after them.", "structure": {"cell": {"a": 7.372}, "sites": [["Zn", "6b", 0, 0.5, 0.5], ["Cr", "8c", 0.25, 0.25, 0.25], ["Pa", "2a", 0, 0, 0], ["O", "24g", 0, 0.1764, 0.2909]], "relaxed_in": "r²SCAN+U (U = 1 eV on Cr)", "starting_structure": "a calculated one from the Alexandria database"}, "values": {"magnetic_order": "antiferromagnetic", "kind_of_order_is_decided_in_this_method": false, "net_moment_μB_per_formula_unit": 0.0, "site_moments_μB": {"Cr": [2.2, -2.2]}, "with_spin_orbit": {"sizes_of_spin_moments_μB": {"Cr": 2.2}}, "without_it_on_the_same_k_points": {"sizes_of_spin_moments_μB": {"Cr": 2.2}}, "list_of_orders": [{"order": "the ground state's order (spins opposed in 2/3 of the Cr–Cr pairs at 3.69 Å)", "energy_meV_per_magnetic_atom": -1.4}, {"order": "parallel spins", "energy_meV_per_magnetic_atom": 0}, {"order": "spins opposed in half of the Cr–Cr pairs at 3.69 Å", "energy_meV_per_magnetic_atom": 1.2}, {"order": "spins opposed in 1/3 of the Cr–Cr pairs at 3.69 Å", "energy_meV_per_magnetic_atom": 3.4}, {"order": "spins opposed in all of the Cr–Cr pairs at 3.69 Å", "energy_meV_per_magnetic_atom": 12.7}]}, "ground_state": {"method": "r²SCAN+U", "program": "dft", "energy_above_hull_meV_per_atom": 142}, "notes_on_the_results": {"notes": ["By their coarse meshes of k-points, the list's energies can be several meV off.", "The magnetic order is undecided, since the lowest states are too close to rank with confidence. One of them has a net moment of 5.0 μB per formula unit, and the values are for another. Spins are opposed in 2/3 of the Cr–Cr pairs at 3.69 Å and in 2/3 at 5.21 Å. The spins form alternating (110) layers, 2.6 Å apart. The pairs that O bridges at over 140° are Cr–O–Cr at 3.69 Å (143°), 2/3 opposed.", "This is the lowest state found from 14 collinear starts. The list's distances and energies, per Cr, are from rougher runs with fewer k-points, on the structure relaxed from parallel spins. With the two compared states relaxed and with the full k-points, this state lies 2.3 meV per Cr below parallel spins. The list leaves out the state without moments, which lies at +2389.", "In its magnetic order, a distortion strains the crystal by up to 0.5%, which is averaged out in the structure that is given.", "The electrons with a U may settle in several states, and this is the lowest that a search found in this cell.", "The ground state's Fermi level lies about 0.3 eV below a gap of about 1.2 eV, with 1 hole between them for every 20 atoms.", "The crystal comes out as a metal with its U, which suits insulators: a U favours moments, and an order of charges or orbitals that would open a gap can be missed."]}}